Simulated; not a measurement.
{"formula": "KPb2Br5", "space_group": "I4/mcm", "property": "electronic permittivity and Born charges", "method": {"name": "HSE06 perturbation theory, with the ions held, on the structure from r²SCAN+rVV10", "program": "dft", "known_error": "In our tests of HSE06 on 19 crystals without moments, the electronic permittivity was typically 2% from the measured one, and at worst 35% too low."}, "notes": ["The indices and the reflectance, at normal incidence, hold well below the gap and above the vibrations, and the polarisability is by Clausius and Mossotti's relation. A single permittivity is a mean over directions, and the single index and the reflectance follow from the mean electronic permittivity. The principal indices are listed lowest first, and the birefringence is their spread.", "Tensors have x along a and y in the plane of a and b, and a Born tensor is that of the atom at its site's listed position, with a row for each direction of the field. An element's sites are numbered in the structure's order.", "The structure's stability wasn't tested in HSE06.", "The values leave out spin–orbit coupling.", "The remaining notes are on the crystal's structure and ground state.", "Without spin–orbit coupling, the gap in r²SCAN+rVV10 of a halide of Tl or Pb is typically about 10% too narrow.", "With spin–orbit coupling a gap in r²SCAN+rVV10 is usually too narrow, so it needn't be nearer the real one than the gap without."], "caution": "Some of these results are doubtful; see the notes after them.", "values": {"electronic_permittivity": 4.52, "refractive_index": 2.13, "principal_refractive_indices": [1.964, 2.202, 2.202], "birefringence": 0.238, "reflectance_below_the_gap": 0.13, "electronic_polarisability_Å3_per_formula_unit": 31.8, "electronic_permittivity_tensor": [[4.85, 0, 0], [0, 4.85, 0], [0, 0, 3.86]], "born_charges_e": [{"site": "K", "mean": 1.38, "tensor": [[1.28, 0, 0], [0, 1.28, 0], [0, 0, 1.6]]}, {"site": "Pb", "mean": 3.44, "tensor": [[4.03, 0.07, 0], [0.07, 4.03, 0], [0, 0, 2.27]]}, {"site": "Br1", "mean": -1.9, "tensor": [[-2.57, 0.17, 0], [-0.17, -2.57, 0], [0, 0, -0.55]]}, {"site": "Br2", "mean": -1.59, "tensor": [[-1.69, -0.22, -0.13], [-0.22, -1.69, -0.13], [-0.04, -0.04, -1.4]]}]}, "measured": ["Measured on KPb2Br5 (monoclinic, P21/c): refractive index 2.191 (at 630 nm, middle principal value).", "Measured on KPb2Br5 (monoclinic, P21/c): refractive index 2.247 (at 630 nm, greatest principal value).", "Measured on KPb2Br5 (monoclinic, P21/c): refractive index 2.189 (at 630 nm, least principal value)."], "structure": {"cell": {"a": 8.353, "c": 14.127}, "sites": [["K", "4a", 0, 0, 0.25], ["Pb", "8h", 0.1622, 0.6622, 0], ["Br", "4c", 0, 0, 0], ["Br", "16l", 0.156, 0.656, 0.3596]], "relaxed_in": "r²SCAN+rVV10", "starting_structure": "a calculated one from the Materials Cloud three-dimensional crystals database, as copied in the data set Massive Atomic Diversity"}, "ground_state": {"method": "r²SCAN+rVV10", "program": "dft", "energy_above_hull_meV_per_atom": 0, "magnetic_order": "none"}, "notes_on_the_results": {"notes": ["Those differ slightly, which adds to the error of any difference between the runs, and can by itself fail a check.", "The field's k-mesh was a little too coarse. So HSE06's response is corrected by two thirds of the change that r²SCAN shows from that mesh to a converged one, since HSE06's electronic permittivity changed by about that share in our tests. Uncorrected, the mean electronic permittivity is 4.45."]}, "run_times": {"this_property": ["HSE06 single point (16 atoms, 9 k-points): 19 s on 16 vCPUs (AMD EPYC).", "HSE06 DFPT permittivity and Born charges with their ground state (16 atoms, 9 k-points): 6.2 min on 32 vCPUs (AMD EPYC).", "r²SCAN DFPT permittivity and Born charges with their ground state (16 atoms, 9 k-points): 2.1 min on 4 vCPUs (AMD EPYC).", "r²SCAN DFPT permittivity and Born charges with their ground state (16 atoms, 3×3×3 k-mesh, further k-points of its own for the field's response): 9 s on 16 vCPUs (AMD EPYC).", "Together these used 3.6 vCPU-hours."]}}